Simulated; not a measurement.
{"material": "P6₃/mmc Ti₃Al(0001) on R-3m As(0001)", "family": "joints between two conductors", "design": {"substrate": "As", "film": "Ti3Al", "fit": 1}, "method": "One abrupt interface between two stoichiometric slabs in vacuum, at 0 K, with the film strained to the substrate. Indices are on the axes of each space group's standard setting. Each crystal was relaxed beforehand in r²SCAN+rVV10 in VASP. The learned potential PET-MAD ranked its faces and endings, and with D3 chose the arrangement, and but for magnetic metals and some other magnets set the film's thinning and inner displacements and each slab's far face, which DFT holds as they are. r²SCAN+rVV10 in our DFT code (PAW, 480 eV, dipole correction) relaxed up to 6 Å on each side of the interface, and the same atoms of each slab alone, for up to three pairs of endings. The values are those of the pair with the highest work of separation less the cost of its two cuts, which is the potential's less what the bare slabs gain in DFT.", "check_against_measurements": {"summary": "The works were compared with published values for 30 pairs. The 6 pairs of solid elements, whose values rest on estimated surface energies, were 0.27 J/m² off (root mean square), but the 24 of a metal on a carbide, nitride or boride, mostly measured as liquid drops and then raised by 28% (the median by which the solid metals' calculated surface energies exceed their liquids' measured surface tensions), were 1.3 J/m² too high on average, and their differences hardly beat predicting none (1.15 against 1.26 J/m²). The work functions of 41 faces, nearly all of elements, were 0.31 eV off, and 0.11 eV too low on average. Works between other compounds, and the distance, are unchecked. About a fifth of the library was added after this comparison: most of its magnets, ordered alloys and semimetals, every crystal of over 24 atoms, and those with Pr, Nd or a noble gas.", "properties": {"work of separation": {"bar": "missed, with an error in a change of 1.18 J/m², against a bar of 0.45 and 1.44 for predicting no change", "least_change_taken_as_resolved": "1.45 J/m²"}, "contact potential": {"bar": "missed, with an error in a change of 0.41 eV, against a bar of 0.30 and 0.82 for predicting no change", "least_change_taken_as_resolved": "0.45 eV"}}}, "warnings": ["Nothing tests how far the two crystals would react in time, or whether this interface could be grown. Other faces, endings or oxygen contents can give very different values."], "caution": "Some of these results are doubtful; see the notes after them.", "substrate": {"formula": "As", "space_group": "R-3m", "lattice_lengths_A": [3.765, 3.765, 10.711], "face": "(0001)", "cells_in_the_ending": 1, "outer_planes_before_relaxing": "As, As at 1.3 Å", "bare_work_function_eV": 4.43}, "film": {"formula": "Ti3Al", "space_group": "P6_3/mmc", "lattice_lengths_A": [5.74, 5.74, 4.624], "face": "(0001)", "cells_in_the_ending": 1, "outer_planes_before_relaxing": "Ti₃Al, Ti₃Al at 2.3 Å", "on_the_relaxed_bare_face": "each element's outermost atom lies at a depth of 0.0 Å for Al and 0.1 Å for Ti", "note": "The lattice lengths are the unstrained crystal's, and the bare levels the strained film's.", "bare_work_function_eV": 4.34}, "fit": "3 cells of Ti₃Al(0001) on 7 of As(0001), with [1-100] along [41-50], in 85.9 Å² and 116 atoms; the film is strained by +0.2% and +0.2% in the plane and +0.0% along its normal", "values": {"work_of_separation_J_per_m2": 2.35, "shortest_distance_across_A": 2.41, "contact_potential_eV": -0.09}, "standard_errors": {}, "definitions": {"work_of_separation_J_per_m2": "The energy to part the interface into two relaxed slabs, with the film still strained.", "shortest_distance_across_A": "The shortest distance between an atom of the substrate and one of the film.", "contact_potential_eV": "The film's work function less the substrate's, on the bare faces that join."}, "search": ["the learned potential PET-MAD, with D3's dispersion, relaxed 32 placings, and has a work of separation of 2.40 J/m² for this one", "As ends, before relaxing and in one cell of its face, in As, As at 1.3 Å", "Ti₃Al ends, before relaxing and in one cell of its face, in Ti₃Al, Ti₃Al at 2.3 Å"], "other_endings": [], "bonding": "shortest distance across 2.41 Å (Ti–As, the film's atom first); contacts within 1.17 times their covalent radii and 0.7 Å of both atoms' shortest: Ti–As 26.8 per nm² at 2.41–3.15 Å, Al–As 4.7 per nm² at 2.55–2.80 Å", "structure": {"cell_A": [[-1.883, 9.783, 0.0], [-7.531, -6.522, 0.0], [0.0, 0.0, 38.4]], "symbols": "As As As As As As As As As As As As As As As As As As As As As As As As As As As As As As As As As As As As As As As As As As As As As As As As As As As As As As As As Ti Ti Ti Al Ti Ti Ti Al Ti Ti Ti Al Ti Ti Ti Al Ti Ti Ti Al Ti Ti Ti Al Ti Ti Ti Al Ti Ti Ti Al Ti Ti Ti Al Ti Ti Ti Al Ti Ti Ti Al Ti Ti Ti Al Ti Ti Ti Al Ti Ti Ti Al Ti Ti Ti Al", "substrate_atoms": 56, "positions_from_the_learned_potential_A": [[-3.76, 6.52, 7.45], [-3.76, -2.17, 8.74], [-5.65, -1.09, 11.04], [-3.77, 6.52, 12.32], [-3.77, -2.17, 14.61], [-5.67, -1.09, 15.91], [-3.37, 6.74, 18.14], [-3.14, -2.16, 19.67], [-3.76, 0.0, 7.45], [-5.64, 1.09, 8.74], [-7.53, 2.17, 11.04], [-3.77, 0.0, 12.32], [-5.65, 1.09, 14.61], [-7.53, 2.19, 15.88], [-3.74, -0.32, 18.11], [-5.69, 0.05, 19.72], [-9.41, 3.26, 7.45], [-1.88, 1.09, 8.74], [-3.76, 2.17, 11.04], [-0.0, 0.0, 12.32], [-1.88, 1.09, 14.61], [-3.75, 2.17, 15.93], [-6.75, -5.62, 19.4], [-2.1, 0.98, 19.45], [-1.88, 3.26, 7.45], [-3.76, 4.35, 8.74], [-5.65, 5.44, 11.04], [-1.88, 3.26, 12.32], [-3.77, 4.35, 14.61], [-5.63, 5.45, 15.9], [-2.0, 3.16, 18.08], [-3.19, 4.8, 19.68], [-5.64, 3.26, 7.45], [-7.53, 4.35, 8.74], [-7.53, -4.35, 11.04], [-5.65, 3.26, 12.32], [-7.53, 4.35, 14.61], [-7.54, -4.35, 15.91], [-4.79, 2.41, 19.7], [-6.13, 4.5, 19.47], [-5.64, -3.26, 7.45], [-7.53, -2.17, 8.74], [-1.88, 5.44, 11.04], [-5.65, -3.26, 12.32], [-7.53, -2.17, 14.61], [-1.87, 5.39, 15.92], [-5.84, -2.98, 19.41], [-8.07, -1.89, 19.55], [-7.53, 0.0, 7.45], [-1.88, 7.61, 8.74], [-1.88, -1.09, 11.04], [-7.53, 0.0, 12.32], [-1.88, 7.61, 14.61], [-1.88, -1.08, 15.91], [-7.6, 0.14, 18.08], [-1.59, 8.13, 19.35], [-6.34, -1.37, 30.84], [-4.58, -3.41, 30.85], [-3.69, -0.86, 30.84], [-7.38, -4.05, 30.95], [-5.84, -4.59, 28.62], [-7.7, -2.45, 28.62], [-1.09, 1.39, 28.62], [-4.88, -1.88, 28.56], [-6.42, -1.35, 26.28], [-4.56, -3.48, 26.28], [-3.65, -0.81, 26.28], [-7.39, -4.05, 26.28], [-5.83, -4.58, 23.91], [-7.68, -2.48, 23.98], [-1.1, 1.39, 23.9], [-4.84, -1.88, 23.95], [-6.37, -1.43, 21.66], [-4.51, -3.48, 21.56], [-3.53, -0.7, 21.71], [-7.39, -4.06, 21.68], [-0.7, -0.28, 30.84], [-8.34, 0.94, 30.85], [-7.46, 3.49, 30.84], [-3.62, 6.82, 30.95], [-2.08, 6.28, 28.62], [-2.05, -1.36, 28.62], [-4.86, 5.74, 28.62], [-8.64, 2.47, 28.56], [-0.77, -0.27, 26.28], [-8.33, 0.87, 26.28], [-7.41, 3.54, 26.28], [-3.62, 6.82, 26.28], [-2.08, 6.3, 24.03], [-2.02, -1.33, 23.97], [-4.85, 5.78, 23.99], [-8.64, 2.47, 23.94], [-0.68, -0.23, 21.5], [-8.28, 0.77, 21.68], [-7.37, 3.48, 21.65], [-3.56, 6.83, 21.82], [-4.46, 4.06, 30.84], [-2.69, 2.03, 30.85], [-1.81, 4.58, 30.84], [-5.5, 1.38, 30.95], [-3.96, 0.85, 28.62], [-5.81, 2.99, 28.62], [-6.74, 0.31, 28.62], [-2.99, 3.55, 28.56], [-4.53, 4.08, 26.28], [-2.68, 1.96, 26.28], [-1.76, 4.62, 26.28], [-5.5, 1.38, 26.28], [-3.96, 0.85, 24.02], [-5.84, 2.99, 24.03], [-6.77, 0.26, 24.01], [-3.01, 3.56, 24.01], [-4.61, 4.12, 21.72], [-2.77, 2.04, 21.68], [-1.74, 4.66, 21.82], [-5.52, 1.37, 21.94]], "relaxed_positions_A": [[-3.76, 6.52, 7.45], [-3.76, -2.17, 8.74], [-5.65, -1.09, 11.04], [-3.77, 6.52, 12.32], [-3.77, -2.17, 14.61], [-5.66, -1.09, 15.91], [-3.3, 6.52, 18.1], [-2.81, -2.11, 19.81], [-3.76, 0.0, 7.45], [-5.64, 1.09, 8.74], [-7.53, 2.17, 11.04], [-3.77, 0.0, 12.32], [-5.65, 1.09, 14.61], [-7.54, 2.18, 15.91], [-3.72, -0.36, 18.34], [-5.71, 0.07, 19.78], [-9.41, 3.26, 7.45], [-1.88, 1.09, 8.74], [-3.76, 2.17, 11.04], [0.0, 0.0, 12.32], [-1.88, 1.09, 14.61], [-3.75, 2.17, 15.92], [-6.77, -5.44, 19.43], [-2.06, 1.06, 19.55], [-1.88, 3.26, 7.45], [-3.76, 4.35, 8.74], [-5.65, 5.44, 11.04], [-1.88, 3.26, 12.32], [-3.77, 4.35, 14.61], [-5.65, 5.43, 15.92], [-2.0, 3.16, 18.19], [-3.19, 4.72, 19.84], [-5.64, 3.26, 7.45], [-7.53, 4.35, 8.74], [-7.53, -4.35, 11.04], [-5.65, 3.26, 12.32], [-7.53, 4.35, 14.61], [-7.53, -4.34, 15.91], [-4.82, 2.43, 19.8], [-6.11, 4.66, 19.57], [-5.64, -3.26, 7.45], [-7.53, -2.17, 8.74], [-1.88, 5.44, 11.04], [-5.65, -3.26, 12.32], [-7.53, -2.17, 14.61], [-1.88, 5.4, 15.88], [-5.72, -2.75, 19.42], [-8.06, -1.93, 19.69], [-7.53, 0.0, 7.45], [-1.88, 7.61, 8.74], [-1.88, -1.09, 11.04], [-7.53, 0.0, 12.32], [-1.88, 7.61, 14.61], [-1.87, -1.09, 15.92], [-8.31, 0.23, 18.18], [-1.08, 8.47, 19.88], [-6.33, -1.32, 30.97], [-4.56, -3.36, 30.97], [-3.67, -0.8, 30.96], [-7.36, -4.0, 31.07], [-5.82, -4.54, 28.74], [-7.68, -2.4, 28.74], [-1.07, 1.45, 28.75], [-4.86, -1.83, 28.69], [-6.4, -1.3, 26.41], [-4.55, -3.43, 26.4], [-3.63, -0.76, 26.4], [-7.37, -4.0, 26.41], [-5.78, -4.53, 23.99], [-7.66, -2.42, 24.08], [-1.08, 1.45, 24.01], [-4.82, -1.83, 24.06], [-6.36, -1.39, 21.76], [-4.46, -3.38, 21.64], [-3.56, -0.62, 21.75], [-7.36, -4.02, 21.78], [-0.68, -0.23, 30.97], [-8.33, 0.99, 30.97], [-7.44, 3.54, 30.96], [-3.6, 6.87, 31.07], [-2.06, 6.33, 28.74], [-2.03, -1.31, 28.74], [-4.84, 5.79, 28.75], [-8.62, 2.52, 28.69], [-0.75, -0.21, 26.41], [-8.31, 0.92, 26.4], [-7.39, 3.59, 26.4], [-3.6, 6.87, 26.41], [-2.05, 6.32, 24.17], [-2.0, -1.27, 24.08], [-4.85, 5.82, 24.1], [-8.64, 2.55, 24.08], [-0.74, -0.17, 21.63], [-8.28, 0.8, 21.98], [-7.39, 3.51, 21.72], [-3.53, 6.84, 21.98], [-4.44, 4.12, 30.97], [-2.68, 2.08, 30.97], [-1.79, 4.63, 30.96], [-5.48, 1.44, 31.07], [-3.94, 0.9, 28.74], [-5.8, 3.04, 28.74], [-6.72, 0.36, 28.75], [-2.98, 3.61, 28.69], [-4.52, 4.13, 26.41], [-2.66, 2.01, 26.4], [-1.75, 4.68, 26.4], [-5.49, 1.43, 26.41], [-3.93, 0.9, 24.11], [-5.84, 3.03, 24.12], [-6.72, 0.3, 24.13], [-3.0, 3.61, 24.14], [-4.63, 4.15, 21.84], [-2.77, 2.09, 21.81], [-1.75, 4.66, 21.93], [-5.51, 1.39, 22.03]], "largest_force_eV_per_A": 0.038}, "notes_on_the_results": {"warnings": ["As has few states at its Fermi level, which its faces, strain or doping can therefore move, and it's calculated without spin–orbit coupling.", "The joined cell has rearranged, moving an atom of As in As by 2.0 Å, and another search could end elsewhere."]}, "run_times": ["structure search with the learned potential PET-MAD and D3 (116 atoms): 189 s on 16 vCPUs (AMD EPYC).", "r²SCAN+rVV10 relaxation of a slab in our DFT code, 3 runs (56 to 116 atoms): 21 to 628 s each on 16 vCPUs (AMD EPYC).", "r²SCAN+rVV10 single point of a slab in our DFT code (116 atoms): 360 s on 60 vCPUs (AMD EPYC).", "r²SCAN+rVV10 single point of a slab in our DFT code, 2 runs (56 to 60 atoms): 180 to 212 s each on 16 vCPUs (AMD EPYC)."]}